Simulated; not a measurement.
{"formula": "ZnSnAsP", "space_group": "I2_12_12_1", "property": "Pockels effect", "method": {"name": "r²SCAN perturbation theory for χ⁽²⁾, the Raman tensors, the Born charges and the vibrations at Γ, in a clamped cell at 0 K and at low optical frequency", "program": "The DFT code, with our own scripts for combining those by Veithen, Gonze and Ghosez's formula", "known_error": "In our tests on three crystals whose gaps in r²SCAN are under 1.5 eV, CdSe's r was 0.9 times the measured one, GaAs's 1.4 times, and CuCl's had the wrong sign."}, "notes": ["r is in Voigt's notation, with x, y and z along a, b and c. Symmetry gives the entries that aren't listed, and all change sign in the inverted crystal.", "Each largest value is over all polarisations of the light and directions of the field. The field's sense, which isn't given, is the one that makes r positive, and its parts' signs follow that.", "A field E changes the refractive index n by −n³rE/2.", "The values leave out spin–orbit coupling."], "structure": {"cell": {"a": 5.737, "b": 5.766, "c": 11.557}, "sites": [["Zn", "4c", 0, 0.25, 0.1164], ["Sn", "4c", 0, 0.25, 0.6236], ["As", "4a", 0.779, 0, 0.25], ["P", "4b", 0.25, 0.0169, 0]], "relaxed_in": "r²SCAN", "starting_structure": "a calculated one, made by putting other elements into a structure from the Materials Project or the Crystallography Open Database and relaxing it with the learned potential PET-OMat"}, "values": {"largest_r_pm_per_V": 3.5, "largest_n3r_pm_per_V": 144, "largest_n3r_over_the_permittivity_along_the_field_pm_per_V": 10.2, "of_the_largest_r": {"light_polarised": "at θ = 55° from z and φ = 45° from x", "field": "at θ = 54° from z and φ = 45° from x", "electrons_part_pm_per_V": 4.5, "ions_part_pm_per_V": -1.0, "clamped_permittivity_along_the_field": 14.2, "vibrations_that_give_most": [{"frequency_cm-1": 224, "part_pm_per_V": -0.22, "kinetic_energy": "73% on As and 15% on Zn"}, {"frequency_cm-1": 315, "part_pm_per_V": -0.16, "kinetic_energy": "80% on P and 13% on Sn"}, {"frequency_cm-1": 234, "part_pm_per_V": -0.15, "kinetic_energy": "62% on As and 38% on Sn"}]}, "r_pm_per_V": {"r63": -3.04, "r41": -3.03, "r52": -3.02}, "electrons_parts_pm_per_V": {"r63": -3.89, "r41": -3.89, "r52": -3.9}, "ions_parts_pm_per_V": {"r63": 0.85, "r41": 0.86, "r52": 0.88}, "refractive_indices_for_light_polarised": {"along a": 3.452, "along b": 3.46, "along c": 3.455}}, "ground_state": {"method": "r²SCAN", "program": "dft", "energy_above_hull_meV_per_atom": 5, "magnetic_order": "none"}, "notes_on_the_results": {"notes": ["The electrons' response keeps r²SCAN's own gap, which is about 0.8 eV on its k-mesh, though a mesh can miss the band edges. The cell is clamped, as above its acoustic resonances, so the part that a piezoelectric strain adds is left out.", "The product n³r is largest for about the same light and field as r.", "The ratio of n³r to the clamped permittivity along the field is largest for about the same light and field as r.", "The remaining notes are on the crystal's structure and ground state.", "At its size, the gap in r²SCAN is typically 20 to 40% too narrow, by our tests, and can be under half the real one."]}, "run_times": {"this_property": ["r²SCAN DFPT Raman tensors and χ⁽²⁾ with their ground state (8 atoms, 4×4×4 k-mesh, 9×9×9 k-mesh for the density and further k-points of its own for the field's response): 19 min on 16 vCPUs (AMD EPYC).", "r²SCAN DFPT Γ-point phonons, permittivity and Born charges with their ground state (8 atoms, 200 k-points, further k-points of its own for the field's response): 6.9 min on 16 vCPUs (AMD EPYC).", "Together these used 7.0 vCPU-hours."]}}